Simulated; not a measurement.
{"formula": "MgRhPt3", "space_group": "Cmcm", "property": "plasma frequency and Fermi velocity", "method": {"name": "r²SCAN", "program": "The DFT code and BoltzTraP2 26.3.1", "known_error": "In our tests on 28 metals, its plasma frequencies missed the measured ones by 13% in the median and were mostly too high, most of all in the magnets Fe and FeSn, at 1.7 and 2.6 times the measured."}, "notes": ["BoltzTraP2 interpolated the bands from 12213 irreducible k-points. The sums over the Fermi surface are at 300 K, without spin–orbit coupling. The plasma frequency is Drude's, unscreened. All electrons are taken to have one mean free path λ, which isn't calculated. Correlations that make electrons heavier are left out."], "structure": {"cell": {"a": 3.875, "b": 19.741, "c": 3.906}, "sites": [["Mg", "4c", 0, 0.1488, 0.25], ["Rh", "4c", 0, 0.349, 0.25], ["Pt", "4c", 0, 0.5504, 0.25], ["Pt", "4c", 0, 0.7513, 0.25], ["Pt", "4c", 0, 0.9459, 0.25]], "relaxed_in": "r²SCAN", "starting_structure": "a calculated one from the Alexandria database"}, "values": {"plasma_frequency_eV": 4.18, "rms_fermi_velocity_1e5_m_per_s": 3.74, "resistivity_times_mean_free_path_1e-16_ohm_m2": 11.8, "lowest_plasma_frequency_eV": 2.81, "highest_plasma_frequency_eV": 4.83, "resistivity_times_mean_free_path_along_best_axis_1e-16_ohm_m2": 8.92, "resistivity_times_mean_free_path_along_worst_axis_1e-16_ohm_m2": 24.7}, "ground_state": {"method": "r²SCAN", "program": "dft", "energy_above_hull_meV_per_atom": 87, "magnetic_order": "none"}, "notes_on_the_results": {"notes": ["The plasma frequency is 4.83 eV along c, 4.59 along a and 2.81 along b, with a root mean square of 4.18. On their own k-mesh, these sums have 0.71 states per eV and atom at the Fermi level.", "The resistivity times λ is 8.92 × 10⁻¹⁶ Ω m² along c, 9.91 along a and 24.7 along b, with a harmonic mean of 11.8."]}, "run_times": {"this_property": ["r²SCAN single point with band energies (10 atoms, 280 k-points, bands at 96 k-points): 26 s on 4 vCPUs (Intel Xeon).", "r²SCAN single point with band energies, 26 runs (10 atoms, 280 k-points): from 23 s (bands at 320 k-points) to 46 s (bands at 884 k-points) on 16 vCPUs (Intel Xeon), summing to 14 min.", "BoltzTraP2, band interpolation and Boltzmann transport, 4 runs (10 atoms): from 5 s (9 bands, 96 irreducible k-points) to 22 s (10 bands, 1,629 irreducible k-points) on 4 vCPUs (AMD EPYC), summing to 42 s.", "BoltzTraP2, band interpolation and Boltzmann transport, 2 runs (10 atoms, 10 bands): 64 s (4,416 irreducible k-points) and 8.8 min (12,213 irreducible k-points) on 32 vCPUs (Intel Xeon).", "Together these used 9.1 vCPU-hours."]}}